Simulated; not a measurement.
{"formula": "Ti2RhIrAs2", "space_group": "Pm", "property": "point defect", "of": {"defect": "O on As's site", "site": ["As", "1a", 0.3745, 0, 0.1239]}, "method": {"name": "r²SCAN supercell at one k-point, searched from several starting structures in PBEsol, corrected for its size, and set against HSE06's band edges", "program": "VASP 6.6.1, with our DFT code for the band edges and the permittivity, and pydefect 0.10.1 for the correction"}, "notes": ["O₂ is taken as no richer than at 1000 K and 1 bar, and all else is at 0 K.", "Each charge's spin was chosen at a k-point that splits degenerate levels, and in PBEsol unless another came close there, so a higher one may be the true one. Only the nearest neighbours are listed, so longer bonds may be left out.", "The remaining notes are on the crystal's structure and ground state.", "The gap in r²SCAN is typically 20 to 30% too narrow, by our tests."], "caution": "Some of these results are doubtful; see the notes after them.", "structure": {"cell": {"a": 7.2, "b": 4.158, "c": 13.784, "beta": 100.03}, "sites": [["Ti", "1a", 0, 0, 0], ["Ti", "1a", 0.2481, 0, 0.7498], ["Ti", "1a", 0.4985, 0, 0.5006], ["Ti", "1a", 0.7496, 0, 0.2486], ["Ti", "1b", 0.0017, 0.5, 0.5008], ["Ti", "1b", 0.2491, 0.5, 0.2484], ["Ti", "1b", 0.4999, 0.5, 0.0008], ["Ti", "1b", 0.7517, 0.5, 0.751], ["Rh", "1a", 0.187, 0, 0.5628], ["Rh", "1a", 0.6875, 0, 0.0615], ["Rh", "1a", 0.9373, 0, 0.8132], ["Rh", "1b", 0.1865, 0.5, 0.0616], ["Ir", "1a", 0.4375, 0, 0.3124], ["Ir", "1b", 0.4377, 0.5, 0.813], ["Ir", "1b", 0.688, 0.5, 0.5627], ["Ir", "1b", 0.9373, 0.5, 0.3127], ["As", "1a", 0.1251, 0, 0.3755], ["As", "1a", 0.3745, 0, 0.1239], ["As", "1a", 0.6256, 0, 0.8752], ["As", "1a", 0.8759, 0, 0.6259], ["As", "1b", 0.1239, 0.5, 0.875], ["As", "1b", 0.374, 0.5, 0.625], ["As", "1b", 0.6247, 0.5, 0.375], ["As", "1b", 0.8744, 0.5, 0.1241]], "relaxed_in": "r²SCAN", "starting_structure": "a calculated one from the Open Quantum Materials Database"}, "values": {"host_band_gap_eV": 1.73, "stable_charges": [0, -1, -2, -3], "further_charges_may_be_stable": true, "transition_levels": [{"charges": "0/-1", "above_valence_band_eV": 0.38, "below_conduction_band_eV": 1.35}, {"charges": "-1/-2", "above_valence_band_eV": 0.99, "below_conduction_band_eV": 0.73}, {"charges": "-2/-3", "above_valence_band_eV": 1.27, "below_conduction_band_eV": 0.45}], "formation_energy_with_fermi_level_at_valence_band_top_eV": {"0": 5.39, "-1": 5.77, "-2": 6.76, "-3": 8.04}, "formation_energy_with_fermi_level_in_mid_gap_eV": 4.91, "growth_for_these_energies": {"favours_the_defect": "most", "chemical_potentials_from_elements_at_0_K_eV": {"O": -4.26, "As": -0.84}, "in_equilibrium_with": ["solid Ti₃Rh₂IrAs₃ from our own calculations", "solid TiIr₃ from the Materials Project", "solid Ti₂O₃ from the Materials Project"]}, "unpaired_electrons": {"0": 1, "-1": 0, "-2": 1, "-3": null}, "capture_of_a_carrier": {"charge_before": -2, "captures": "hole", "zero_phonon_line_eV": 0.99, "relaxation_energy_eV": 0.15, "mean_phonon_energy_meV": 29, "huang_rhys_factor": null, "classical_barrier_to_nonradiative_capture_eV": 1.2, "emission_peak_if_radiative_eV": 0.85, "emission_width_at_300_K_eV": 0.22}}, "ground_state": {"method": "r²SCAN", "program": "our DFT code", "energy_above_hull_meV_per_atom": 0, "magnetic_order": "none"}, "notes_on_the_results": {"notes": ["Charges from +1 to −3 were calculated, in a supercell of 96 atoms whose images lie 11.0 Å apart. There, at one mean-value k-point, away from Γ, VASP relaxed 21 defect structures with PBEsol, and then, with r²SCAN, the best at each charge that the defect held. A relaxation stops, often at its first step in the second functional, once it is predicted to gain under 4 meV more in the first or 8 meV in the second, and that gain is counted. One that runs out of steps may have up to 50 meV left. The size correction (after Kumagai and Oba) uses a static permittivity of 24. Of three sites it is on the one that is lowest at a charge of +1, by 0.00 and 0.36 eV in PBEsol. Its other charges were started only there, and on another site its levels may differ. Of the eight sites that As has, only three were calculated.", "Aligned by the mean electrostatic potential, HSE06's valence-band top lies 0.23 eV below r²SCAN's, and its conduction-band bottom 0.38 eV above r²SCAN's, whose gap is 1.12 eV with the supercell's settings. These values leave out spin–orbit coupling, which narrows the ground state's gap by 0.10 eV. Unless it is said below, a deep level stays put while those edges move, so its depth changes by that edge's shift.", "At a charge of 0 the hole has a wide orbital made of the band's own states, so that hole's energy is counted from the valence-band top, and moves with it from r²SCAN to HSE06. It isn't clear whether one of its orbitals shifts with a band edge from r²SCAN to HSE06, which leaves its donor level (between 1.35 and 1.73 eV below the conduction-band bottom) unsettled.", "At a charge of 0, with one unpaired electron and 67% of the atoms' spin on four Ti, it has 3 Ti at 2.01 to 2.93 Å and 2 Rh at 2.20 to 2.73 Å, where As had 3 Rh at 2.55 Å, 1 Ir at 2.56 Å and 6 Ti at 2.93 Å (of which 3 Ti are now 3.54 to 4.00 Å away, 1 Rh is now 2.78 Å away and 1 Ir is now 3.85 Å away), and lies 1.3 Å off the site. At a charge of −1, it has 3 Ti at 1.98 to 2.92 Å and 1 Rh at 2.19 Å, where As had 3 Rh at 2.55 Å, 1 Ir at 2.56 Å and 6 Ti at 2.93 Å (of which 3 Ti are now 3.58 to 4.05 Å away, 2 Rh are now 2.75 to 2.82 Å away and 1 Ir is now 3.87 Å away), and lies 1.4 Å off the site. At a charge of −2, with one unpaired electron and 48% of the atoms' spin on two Ti, it has 3 Ti at 1.97 to 2.82 Å and 1 Rh at 2.19 Å, where As had 3 Rh at 2.55 Å, 1 Ir at 2.56 Å and 6 Ti at 2.93 Å (of which 3 Ti are now 3.62 to 4.07 Å away, 2 Rh are now 2.86 Å away and 1 Ir is now 3.92 Å away), and lies 1.5 Å off the site. At a charge of −3, it has 3 Ti at 1.94 to 2.73 Å and 1 Rh at 2.19 Å, where As had 3 Rh at 2.55 Å, 1 Ir at 2.56 Å and 6 Ti at 2.93 Å (of which 3 Ti are now 3.63 to 4.06 Å away, 2 Rh are now 2.90 Å away and 1 Ir is now 3.93 Å away), and lies 1.5 Å off the site.", "At a charge of +1 it or the atoms near it can rearrange, but the best such structure that was found misses being stable by 0.07 eV where it comes nearest: it has 3 Ti at 1.94 to 2.63 Å and 2 Rh at 2.32 Å, where As had 3 Rh at 2.55 Å, 1 Ir at 2.56 Å and 6 Ti at 2.93 Å (of which 3 Ti are now 3.62 to 4.02 Å away, 1 Rh is now 3.70 Å away and 1 Ir is now 2.93 Å away), and lies 1.2 Å off the site.", "At a charge of −2 the defect can capture a hole from the valence-band top, which frees 0.99 eV. The atoms then move, by 5.3 amu^½ Å in mass-weighted distance, and give 0.15 eV to phonons, so the emission peaks at 0.85 eV. Of that relaxation, 0.02 eV is the correction for the cell's size, mostly for the ions' polarisation beyond it. The motion and its forces are only those within the cell. By the forces that set off that motion, the phonons' mean energy is 29 meV, and so the Huang–Rhys factor is 5.2. That makes the band 0.15 eV wide at half its height in the cold, and 0.22 eV at 300 K. The two states' parabolas cross 1.2 eV up, which is the classical barrier to capture without light. Any error in HSE06's gap passes into these energies. Stiff modes rule the phonons' mean energy, and far softer ones the atoms' motion, so that Huang–Rhys factor can't be trusted. In our tests in GaN, this method's emission peaks were 0.15 to 0.9 eV too low.", "The spin isn't settled, since with two unpaired electrons the charge of −3 lies only about 0.14 eV higher than with none. This method has missed carriers that trap themselves on low-spin Co in its oxides, so it may miss one on Ir and Rh here, and a level near a band edge may in truth be deeper.", "The charge +1 would be stable if its energy weren't taken to move with the valence-band top from r²SCAN to HSE06. In our runs HSE06 gave about two thirds of such defects a positive charge, so any level near that band may be wrong, and +1 may be stable.", "These numbers aren't settled, and are only for information. With the Fermi level at the valence-band top, the formation energy came out at 5.46 eV at a charge of +1."], "on_the_method": {"known_error": "Twenty donors' levels were 0.15 eV from measured ones on average, but the seven deeper than 0.1 eV were 0.4 off and the worst 1.4; formation energies were 0.5 eV off for Schottky and Frenkel pairs, nearly all in halides, and a like calculation of neutral oxygen vacancies was 0.8 eV off."}}, "run_times": {"this_property": ["Our DFT code, r²SCAN single point (24 atoms, 30 k-points): 29 s on 4 vCPUs (AMD EPYC).", "Our DFT code, HSE06 single point with band energies (24 atoms, 40 k-points, bands at 4 k-points): 4.5 min on 32 vCPUs (AMD EPYC).", "Our DFT code, r²SCAN single point with band energies (24 atoms, 48 k-points, bands at 4 k-points): 16 s on 16 vCPUs (AMD EPYC).", "Our DFT code, r²SCAN DFPT Γ-point phonons, permittivity and Born charges with their ground state (24 atoms, 70 k-points, further k-points of its own for the field's response): 5.5 min on 16 vCPUs (AMD EPYC).", "pydefect, finite-size charge corrections, 24 runs: 2 to 4 s each on 4 vCPUs, summing to 70 s.", "Its runs, timed or not, include those on the perfect crystal, and any on an element, but not those behind its hull of competing phases."]}}